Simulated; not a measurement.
{"formula": "RuPd", "space_group": "P4/nmm", "property": "relaxed structure and formation energy", "method": {"name": "r²SCAN", "program": "dft", "known_error": "On alloys and other crystals with few anions or none in our tests, it missed measured formation enthalpies by 0.05 eV per atom and volumes by 1.5% on average. Its competing phases and elements may have used any of our builds. Put on one zero, their energies agreed within 0.13 meV per atom in nine of ten, but about one magnetic run in fifty ended in another state."}, "notes": ["A learned potential took the relaxation's first steps, and DFT finished it. No distortion of lower symmetry was looked for, except any that an order of spins or orbitals brings, so the crystal may be unstable against one.", "The hull is built from a list of measured and predicted phases of these elements, in the same method. Most of those were relaxed by a learned potential and then loosely by DFT, which in a few left the potential's cell as it was.", "In our tests the cohesive energies of 22 transition metals missed by 0.4 eV per atom on average, and a compound carries its elements' errors in proportion.", "The states at the Fermi level are averaged over about 0.1 eV.", "The formation energy is relative to hcp Ru and fcc Pd (ferromagnetic in r²SCAN, unlike the real metal; the moments lower that metal by about 10 meV per Pd atom)."], "structure": {"origin_choice": 2, "cell": {"a": 2.71, "c": 7.755}, "sites": [["Ru", "2c", 0.25, 0.25, 0.1099], ["Pd", "2c", 0.25, 0.25, 0.6326]], "relaxed_in": "r²SCAN", "before_relaxation": {"source": "a calculated one from the Alexandria database", "space_group": "P4/nmm", "origin_choice": 2, "cell": {"a": 2.742, "c": 7.809}, "sites": [["Ru", "2c", 0.25, 0.25, 0.1096], ["Pd", "2c", 0.25, 0.25, 0.632]]}}, "values": {"formation_energy_eV_per_atom": 0.079, "energy_above_hull_meV_per_atom": 79, "cohesive_energy_eV_per_atom": 5.12, "band_gap_eV": 0.0, "states_at_fermi_level_per_eV_per_atom": 1.0, "unenhanced_sommerfeld_coefficient_mJ_per_K2_per_mol_of_atoms": 2.36, "density_g_per_cm3": 12.1, "volume_Å3_per_atom": 14.23, "magnetic_order": "none", "dimensions_of_bonding": 3, "is_polar": false, "nearest_neighbours_Å": {"Ru–Ru": 2.56, "Pd–Pd": 2.71}, "neighbours": {"Ru": "8 Ru (4 at 2.56 and 4 at 2.71 Å) and 4 Pd at 2.77 Å [cuboctahedron]", "Pd": "8 Pd (4 at 2.71 and 4 at 2.81 Å) and 4 Ru at 2.77 Å [cuboctahedron]"}, "lowest_mixture_of_other_formulas": [{"formula": "Pd", "share_of_atoms": 0.5}, {"formula": "Ru", "share_of_atoms": 0.5}], "energy_above_that_mixture_meV_per_atom": 79}, "notes_on_the_results": {"notes": ["Another structure of this formula, one from the Materials Project in space group P-6m2, lies 190 meV per atom above the crystal.", "No lower state came from starting with parallel or opposed spins."]}, "run_times": {"relaxation_and_ground_state": ["The learned potential PET-MAD, first guess at the structure, which DFT may not use (4 atoms): 13 s on 4 vCPUs (AMD EPYC).", "r²SCAN single point, 17 runs: from 6 s (4 atoms, 588 k-points, light settings) to 31 s (8 atoms, 300 k-points, spin-polarised, light settings) on 4 vCPUs (AMD EPYC), summing to 3.8 min.", "r²SCAN relaxation (4 atoms, 726 k-points, 5 steps): 14 s on 4 vCPUs (AMD EPYC).", "r²SCAN relaxation (4 atoms, 3,468 k-points, 5 steps): 13 s on 16 vCPUs (AMD EPYC).", "r²SCAN single point with band energies (4 atoms, 768 k-points, bands at 333 k-points): 9 s on 4 vCPUs (AMD EPYC).", "Together these used 21 vCPU-minutes."]}}